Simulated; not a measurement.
{"formula": "La5Au2In", "space_group": "I4/mcm", "property": "plasma frequency and Fermi velocity", "method": {"name": "r²SCAN", "program": "The DFT code and BoltzTraP2 26.3.1", "known_error": "In our tests on 28 metals, its plasma frequencies missed the measured ones by 13% in the median and were mostly too high, most of all in the magnets Fe and FeSn, at 1.7 and 2.6 times the measured."}, "notes": ["BoltzTraP2 interpolated the bands from 2041 irreducible k-points. The sums over the Fermi surface are at 300 K, without spin–orbit coupling. The plasma frequency is Drude's, unscreened. All electrons are taken to have one mean free path λ, which isn't calculated. Correlations that make electrons heavier are left out.", "These are the figures of the magnetic order that is given, and can change much with that order."], "caution": "The crystal's structure or ground state is in some doubt; see the notes after the results.", "values": {"plasma_frequency_eV": 2.22, "rms_fermi_velocity_1e5_m_per_s": 2.46, "resistivity_times_mean_free_path_1e-16_ohm_m2": 26.8, "lowest_plasma_frequency_eV": 2.2, "highest_plasma_frequency_eV": 2.23, "resistivity_times_mean_free_path_along_best_axis_1e-16_ohm_m2": 26.4, "resistivity_times_mean_free_path_along_worst_axis_1e-16_ohm_m2": 27.0, "spin_polarisation_of_current_percent": -11}, "structure": {"cell": {"a": 8.444, "c": 14.006}, "sites": [["La", "4c", 0, 0, 0], ["La", "16l", 0.1572, 0.6572, 0.1444], ["Au", "8h", 0.3651, 0.8651, 0], ["In", "4a", 0, 0, 0.25]], "relaxed_in": "r²SCAN", "starting_structure": "a calculated one from the Alexandria database"}, "ground_state": {"method": "r²SCAN", "program": "dft", "energy_above_hull_meV_per_atom": 12, "magnetic_order": "ferromagnetic"}, "notes_on_the_results": {"notes": ["The plasma frequency is 2.23 eV in the ab plane and 2.20 along c, with a root mean square of 2.22.", "The resistivity times λ is 27.0 × 10⁻¹⁶ Ω m² in the ab plane and 26.4 along c, with a harmonic mean of 26.8.", "The mean plasma frequency is 1.48 eV for the majority spin and 1.65 eV for the minority spin, which add in squares. In these sums the two spins have 0.50 and 0.47 states per eV and atom, with root-mean-square velocities of 2.29 and 2.64 × 10⁵ m/s. With one relaxation time, the current's spin polarisation is 11%, in favour of the minority spin.", "The remaining notes are on the crystal's structure and ground state.", "DFT often gives a metal weak moments that the real one lacks, so this one's may not be real."]}, "run_times": {"this_property": ["r²SCAN single point with band energies, 16 runs (16 atoms, 200 k-points, spin-polarised): from 40 s (bands at 22 k-points) to 4.2 min (bands at 320 k-points) on 16 vCPUs, summing to 31 min.", "BoltzTraP2, band interpolation and Boltzmann transport, 6 runs (16 atoms): from 7 s (24 bands, 22 irreducible k-points) to 61 s (26 bands, 2,041 irreducible k-points) on 4 vCPUs (AMD EPYC), summing to 1.8 min.", "Together these used 8.4 vCPU-hours."]}}